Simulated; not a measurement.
{"formula": "H14B12O12", "space_group": "P2_1/c", "property": "Bader charges", "method": {"name": "r²SCAN+rVV10, with Bader's analysis of the density", "program": "our DFT code", "known_error": "In our tests on over 100 crystals, our DFT code's and VASP's mean charges of an element differed by 0.01 e in the median, and by about 0.3 e at most, in perchlorates, where our DFT code's match a calculation with all the electrons."}, "notes": ["Sites are numbered by element in the order of the structure's list, and are given only where an element's atoms differ by 0.05 e or more.", "A Bader charge is not an oxidation state: in a salt it's usually smaller, and in an alloy it also counts how the atoms share the space.", "Our own script averages the atoms' charges, and gives any maximum of the density on a bond between two like atoms of a non-metal or metalloid to those atoms.", "The remaining notes are on the crystal's structure and ground state.", "The gap in r²SCAN+rVV10 is typically 20 to 30% too narrow, by our tests."], "structure": {"cell": {"a": 8.131, "b": 8.189, "c": 11.576, "beta": 134.7}, "sites": [["H", "4e", 0.0139, 0.0643, 0.1873], ["H", "4e", 0.1834, 0.6108, 0.7895], ["H", "4e", 0.2919, 0.648, 0.5183], ["H", "4e", 0.3204, 0.1229, 0.111], ["H", "4e", 0.3362, 0.1606, 0.9088], ["H", "4e", 0.4363, 0.7461, 0.8535], ["H", "4e", 0.4465, 0.1415, 0.3381], ["B", "4e", 0.0612, 0.5037, 0.8888], ["B", "4e", 0.0681, 0.6869, 0.9766], ["B", "4e", 0.1457, 0.1648, 0.5187], ["B", "4e", 0.151, 0.6304, 0.1604], ["B", "4e", 0.2026, 0.0865, 0.6894], ["B", "4e", 0.282, 0.5308, 0.1047], ["O", "4e", 0.1218, 0.5009, 0.7966], ["O", "4e", 0.1296, 0.6554, 0.4614], ["O", "4e", 0.2726, 0.204, 0.0289], ["O", "4e", 0.2732, 0.7408, 0.2952], ["O", "4e", 0.381, 0.1547, 0.8495], ["O", "4e", 0.4787, 0.0469, 0.3048]], "relaxed_in": "r²SCAN+rVV10", "starting_structure": "a measured one from the Crystallography Open Database"}, "values": {"mean_charges_e": {"H": 0.65, "B": 0.67, "O": -1.42}, "charges_of_unlike_sites_e": {"H1": 0.68, "H2": 0.68, "H3": 0.63, "H4": 0.64, "H5": 0.63, "H6": 0.64, "H7": 0.62, "B1": 0.51, "B2": 0.68, "B3": 0.7, "B4": 0.67, "B5": 0.7, "B6": 0.73}, "mean_basin_volumes_Å3": {"H": 1.6, "B": 5.5, "O": 15.5}}, "ground_state": {"method": "r²SCAN+rVV10", "program": "our DFT code", "energy_above_hull_meV_per_atom": 251, "magnetic_order": "none"}, "run_times": {"this_property": ["Our DFT code, r²SCAN+rVV10 single point with Bader charges (76 atoms, 90 k-points): 67 s on 16 vCPUs (Intel Xeon)."]}}